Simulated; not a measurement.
{"formula": "BaCaPd", "space_group": "P2_1/m", "property": "relaxed structure and formation energy", "method": {"name": "r²SCAN", "program": "dft", "known_error": "On alloys and other crystals with few anions or none in our tests, it missed measured formation enthalpies by 0.05 eV per atom and volumes by 1.5% on average. Its competing phases and elements may have used any of our builds. Put on one zero, their energies agreed within 0.13 meV per atom in nine of ten, but about one magnetic run in fifty ended in another state."}, "notes": ["A learned potential took the relaxation's first steps, and DFT finished it. No distortion of lower symmetry was looked for, except any that an order of spins or orbitals brings, so the crystal may be unstable against one.", "The hull is built from a list of measured and predicted phases of these elements, in the same method. Most of those were relaxed by a learned potential and then loosely by DFT, which in a few left the potential's cell as it was.", "In our tests the cohesive energies of 22 transition metals missed by 0.4 eV per atom on average, and a compound carries its elements' errors in proportion.", "The states at the Fermi level are averaged over about 0.1 eV.", "The formation energy is relative to bcc Ba, fcc Ca and fcc Pd (ferromagnetic in r²SCAN, unlike the real metal; the moments lower that metal by about 10 meV per Pd atom)."], "structure": {"cell": {"a": 5.82, "b": 5.533, "c": 6.504, "beta": 99.96}, "sites": [["Ba", "2e", 0.2145, 0.25, 0.3982], ["Ca", "2e", 0.6992, 0.25, 0.9969], ["Pd", "2e", 0.1675, 0.25, 0.8642]], "relaxed_in": "r²SCAN", "before_relaxation": {"source": "a calculated one from the Alexandria database", "space_group": "P2_1/m", "cell": {"a": 5.904, "b": 5.515, "c": 6.571, "beta": 101.6}, "sites": [["Ba", "2e", 0.2139, 0.25, 0.3996], ["Ca", "2e", 0.6908, 0.25, 0.9966], ["Pd", "2e", 0.1533, 0.25, 0.8685]]}}, "values": {"formation_energy_eV_per_atom": -0.433, "energy_above_hull_meV_per_atom": 68, "cohesive_energy_eV_per_atom": 3.17, "band_gap_eV": 0.0, "states_at_fermi_level_per_eV_per_atom": 0.44, "unenhanced_sommerfeld_coefficient_mJ_per_K2_per_mol_of_atoms": 1.04, "density_g_per_cm3": 4.57, "volume_Å3_per_atom": 34.38, "magnetic_order": "none", "dimensions_of_bonding": 3, "is_polar": false, "nearest_neighbours_Å": {"Ca–Pd": 2.97, "Ba–Pd": 3.09}, "neighbours": {"Ba": "4 Pd (1 at 3.09, 1 at 3.44 and 2 at 3.77 Å) and 3 Ca (1 at 3.62 and 2 at 3.87 Å)", "Ca": "4 Pd (2 at 2.97, 1 at 3.00 and 1 at 3.07 Å), 2 Ca at 3.61 Å and 3 Ba (1 at 3.62 and 2 at 3.87 Å)", "Pd": "4 Ca (2 at 2.97, 1 at 3.00 and 1 at 3.07 Å) and 4 Ba (1 at 3.09, 1 at 3.44 and 2 at 3.77 Å)"}, "shortest_distances_of_other_pairs_Å": {"Pd–Pd": 3.97}, "lowest_mixture_of_other_formulas": [{"formula": "Ca3Pd2", "space_group": "R-3", "share_of_atoms": 0.556, "formation_energy_eV_per_atom": -0.621, "structure_is_from": "the Materials Project"}, {"formula": "Ba10Pd3", "space_group": "C2", "share_of_atoms": 0.361, "formation_energy_eV_per_atom": -0.328, "structure_is_from": "our own calculations"}, {"formula": "Ba2Pd", "space_group": "R3m", "share_of_atoms": 0.083, "formation_energy_eV_per_atom": -0.452, "structure_is_from": "OQMD"}], "energy_above_that_mixture_meV_per_atom": 68}, "notes_on_the_results": {"notes": ["Another structure of this formula, one built by analogy with a form of CaMgPd, in space group Pnma, lies 37 meV per atom above the crystal.", "No lower state came from starting with parallel spins."]}, "run_times": {"relaxation_and_ground_state": ["The learned potential PET-MAD, first guess at the structure, which DFT may not use (6 atoms): 11 s on 4 vCPUs (AMD EPYC).", "r²SCAN single point, 5 runs (6 atoms): from 13 s (160 k-points, light settings) to 22 s (160 k-points, spin-polarised, light settings) on 4 vCPUs, summing to 99 s.", "r²SCAN relaxation (6 atoms, 200 k-points, 7 steps): 17 s on 16 vCPUs (AMD EPYC).", "r²SCAN single point with band energies (6 atoms, 210 k-points, bands at 303 k-points): 9 s on 16 vCPUs (AMD EPYC).", "Together these used 14 vCPU-minutes."]}}